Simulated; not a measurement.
{"formula": "MgZr2In", "space_group": "I4/mmm", "property": "plasma frequency and Fermi velocity", "method": {"name": "r²SCAN", "program": "The DFT code and BoltzTraP2 26.3.1", "known_error": "In our tests on 28 metals, its plasma frequencies missed the measured ones by 13% in the median and were mostly too high, most of all in the magnets Fe and FeSn, at 1.7 and 2.6 times the measured."}, "notes": ["BoltzTraP2 interpolated the bands from 2482 irreducible k-points. The sums over the Fermi surface are at 300 K, without spin–orbit coupling. The plasma frequency is Drude's, unscreened. All electrons are taken to have one mean free path λ, which isn't calculated. Correlations that make electrons heavier are left out.", "These are the figures of the magnetic order that is given, and can change much with that order."], "caution": "The crystal's structure or ground state is in some doubt; see the notes after the results.", "structure": {"cell": {"a": 4.424, "c": 8.936}, "sites": [["Mg", "2a", 0, 0, 0], ["Zr", "4d", 0, 0.5, 0.25], ["In", "2b", 0, 0, 0.5]], "relaxed_in": "r²SCAN", "starting_structure": "a calculated one from the Alexandria database"}, "values": {"plasma_frequency_eV": 3.18, "rms_fermi_velocity_1e5_m_per_s": 3.43, "resistivity_times_mean_free_path_1e-16_ohm_m2": 18.1, "lowest_plasma_frequency_eV": 2.59, "highest_plasma_frequency_eV": 3.43, "resistivity_times_mean_free_path_along_best_axis_1e-16_ohm_m2": 15.5, "resistivity_times_mean_free_path_along_worst_axis_1e-16_ohm_m2": 27.5}, "ground_state": {"method": "r²SCAN", "program": "dft", "energy_above_hull_meV_per_atom": 43, "magnetic_order": "antiferromagnetic"}, "notes_on_the_results": {"notes": ["The plasma frequency is 3.43 eV in the ab plane and 2.59 along c, with a root mean square of 3.18. On their own k-mesh, these sums have 0.72 states per eV and atom at the Fermi level.", "The resistivity times λ is 15.5 × 10⁻¹⁶ Ω m² in the ab plane and 27.5 along c, with a harmonic mean of 18.1.", "The remaining notes are on the crystal's structure and ground state.", "DFT often gives a metal weak moments that the real one lacks, so this one's may not be real."]}, "run_times": {"this_property": ["r²SCAN single point with band energies, 9 runs (8 atoms, 1,600 k-points, spin-polarised): from 44 s (bands at 326 k-points) to 64 s (bands at 827 k-points) on 16 vCPUs (AMD EPYC), summing to 8.0 min.", "BoltzTraP2, band interpolation and Boltzmann transport, 4 runs (8 atoms, 16 bands): from 5 s (134 irreducible k-points) to 39 s (2,482 irreducible k-points) on 4 vCPUs (AMD EPYC), summing to 60 s.", "Together these used 2.2 vCPU-hours."]}}